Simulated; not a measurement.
{"material": "amorphous W₄₀Ni₃₀P₂₀B₁₀", "nominal_atomic_percent": {"B": 10.0, "Ni": 30.0, "P": 20.0, "W": 40.0}, "how_its_cells_were_made": "The learned potential PET-MAD-S 1.6 cooled 6 melts of about 100 atoms (starting temperature 4200 to 4500 K) at 110 to 120 K/ps, with its pressure corrected to DFT's, to 45% of their starting temperature, and then to 300 K in a few ps. VASP, in r²SCAN at one k-point, without spin, then relaxed each glass's atoms and volume at 0 K. So fast a quench leaves more disorder than a real glass has, and the composition may really crystallise or unmix.", "cell": "Number 3 of 6. One cell's values scatter about the glass's.", "atoms_in_the_cell": {"B": 10, "Ni": 30, "P": 20, "W": 40}, "structure": {"method": "A learned potential's quench, relaxed in r²SCAN by VASP.", "cubic_cell_side_angstrom": 10.877, "positions_angstrom": {"B": [[2.16, 7.37, 7.36], [10.51, 6.21, 2.28], [0.19, 3.29, 3.28], [7.49, 5.68, 4.32], [3.6, 9.39, 2.45], [7.75, 8.93, 1.54], [5.12, 4.48, 1.21], [10.65, 7.14, 0.67], [4.04, 4.35, 5.02], [2.43, 8.18, 5.83]], "Ni": [[4.4, 2.59, 6.22], [6.34, 5.32, 2.63], [2.57, 5.38, 8.2], [1.43, 10.04, 2.97], [9.54, 4.45, 8.79], [9.33, 10.55, 6.91], [8.54, 8.54, 5.88], [6.5, 10.8, 9.76], [10.15, 3.17, 5.19], [4.28, 2.82, 3.63], [9.74, 10.18, 4.45], [7.77, 5.36, 10.13], [3.37, 5.16, 0.26], [6.23, 6.66, 8.74], [10.43, 4.96, 0.46], [0.21, 1.36, 3.95], [0.19, 2.83, 9.88], [2.5, 1.72, 9.47], [2.26, 1.44, 6.96], [1.46, 6.2, 1.4], [0.14, 10.81, 0.47], [1.58, 3.77, 1.83], [5.48, 4.5, 10.03], [8.76, 4.85, 6.05], [6.09, 8.96, 5.29], [0.72, 5.25, 3.63], [7.14, 10.23, 3.21], [1.1, 8.58, 1.02], [9.95, 6.93, 9.59], [2.34, 1.55, 2.72]], "P": [[0.06, 5.36, 5.79], [10.19, 0.18, 2.46], [4.0, 0.14, 9.4], [0.63, 5.13, 9.36], [8.04, 2.68, 5.87], [0.19, 1.49, 6.22], [4.18, 6.31, 9.46], [4.83, 7.62, 2.64], [8.27, 4.06, 0.89], [8.36, 6.15, 8.17], [7.78, 10.49, 5.35], [3.15, 3.24, 7.99], [4.96, 10.22, 6.83], [3.32, 1.17, 4.83], [1.53, 1.92, 0.57], [9.59, 1.08, 10.05], [0.34, 8.46, 4.17], [1.4, 9.59, 9.96], [9.63, 9.02, 8.55], [5.89, 1.2, 0.49]], "W": [[4.67, 0.53, 2.56], [5.16, 2.24, 9.04], [5.9, 1.0, 4.85], [0.31, 0.21, 8.47], [3.67, 9.67, 4.74], [8.19, 0.23, 1.06], [2.45, 5.88, 5.64], [10.07, 2.39, 1.4], [4.85, 8.74, 9.57], [6.82, 0.98, 7.39], [1.78, 7.29, 9.58], [0.78, 3.62, 7.35], [5.88, 6.64, 0.57], [7.67, 2.51, 10.07], [6.31, 3.9, 4.87], [2.9, 10.67, 0.67], [5.68, 9.44, 1.17], [3.94, 2.66, 0.86], [8.93, 4.35, 3.12], [7.15, 7.74, 3.38], [7.74, 8.39, 10.22], [3.42, 7.79, 0.73], [6.99, 9.12, 7.82], [4.81, 4.92, 7.15], [1.94, 3.25, 4.82], [4.47, 7.68, 7.05], [7.08, 3.94, 7.86], [2.47, 7.56, 3.46], [9.78, 8.72, 2.16], [8.39, 1.67, 3.62], [9.49, 6.81, 4.32], [6.51, 2.74, 2.27], [8.5, 6.56, 1.37], [3.51, 5.07, 2.85], [0.15, 8.22, 6.65], [9.31, 2.19, 7.82], [1.26, 10.31, 5.61], [5.01, 6.4, 4.67], [2.68, 9.64, 7.77], [7.05, 6.68, 6.27]]}}, "density": {"method": "The volume that VASP's r²SCAN gave after the learned potential's quench.", "known_error": "Against 31 measured amorphous metals it was 3% high on average, and its root-mean-square error in a change was 9%.", "g_per_cm3": 12.7}, "resistivity": {"method": "Calculated by the Kubo–Greenwood formula, in r²SCAN without spin, by our plane-wave PAW DFT code, at 500 eV on a shifted 3×3×3 mesh. The formula's delta function is broadened to a half-width of 0.1 eV at 1/e of its height. The conductivity is averaged over the axes. The structure is VASP's relaxed one, with no thermal motion, so the temperature enters only by the Fermi function. Spin–orbit coupling, localisation beyond the cell, and a real sample's impurities, voids and surfaces are left out.", "known_error": "It narrowly missed our bar on 93 measured amorphous metals with under 40% of Mn, Fe and Co. It was about 10% low on average, and the root-mean-square error of the logarithm was 26% (32% among films), against 53% for one constant. By a split made afterwards, the 71 that are based on transition metals give 21% against 28%, with 83% of clearly different pairs in the right order, where our bar is 85%. All ten that measure over 300 µΩ cm came out at 0.4 to 0.7 of that. Only one of the 93 held nitrogen, and none was a boride or phosphide of an early transition metal.", "at_300_k_microohm_cm": 181.0, "at_other_broadenings_microohm_cm": {"0.05 eV": 186.0, "0.2 eV": 184.0, "0.4 eV": 178.0}, "notes_on_the_results": {"cautions": ["Among the checked alloys that were calculated at 100 to 200 µΩ cm, one constant did as well as this method (22%), so a small difference from another such alloy may not be real."]}}, "density_of_states": {"method": "Our sums over the same levels, in r²SCAN without spin, by our plane-wave PAW DFT code, each broadened by exp(−x²/s²) with s = 0.15 eV, and counting both spins.", "known_error": "It wasn't checked against measurements. A measured Sommerfeld coefficient is larger than the bare one, by the electrons' coupling to vibrations and spins.", "at_the_fermi_level_per_ev_and_atom": 0.56}, "run_times": ["r²SCAN ground state and Kubo–Greenwood sums in our DFT code (100 atoms): 185 s on 16 vCPUs (AMD EPYC)."]}